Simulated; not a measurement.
{"formula": "ThH2Se", "space_group": "Pmmn", "property": "refractive index and optical absorption", "method": {"name": "r²SCAN by independent particles, moved to HSE06's gap, without excitons, local fields, phonons or spin–orbit coupling", "program": "dft", "known_error": "In our tests on 54 crystals with direct gaps over 1.2 eV, it missed the refractive index measured below the gap by 3% on average, while Abbe numbers were about a quarter too high, and absorption near the edge was often only half the measured."}, "notes": ["The onsets share the error of HSE06's gap. In our tests on 150 semiconductors to which it gave 1 to 4 eV, HSE06 missed the measured gap by 0.3 eV on average, and was up to about 1 eV too narrow in ionic ones.", "Coordinates of k are in the reciprocal axes of the conventional cell.", "The remaining notes are on the crystal's structure and ground state.", "The gap in r²SCAN is typically 20 to 30% too narrow, by our tests."], "caution": "Some of these results are doubtful; see the notes after them.", "values": {"refractive_index_at_long_wavelengths": 2.94, "electronic_permittivity": 8.63, "refractive_index_at_589_nm": 3.19, "refractive_index_at_589_nm_by_polarisation": {"along a": 3.12, "along b": 3.13, "along c": 3.33}, "birefringence_at_long_wavelengths": 0.136, "birefringence_at_589_nm": 0.214, "abbe_number": null, "onset_of_direct_absorption_at_1_per_μm_eV": 2.96, "onset_above_band_gap_eV": 0.9, "onset_of_direct_absorption_at_10_per_μm_eV": 3.27, "direct_absorption_at_589_nm_per_μm": 0, "efficiency_of_an_ideal_solar_cell_0.5_μm_thick_by_direct_absorption_percent": 5.1}, "structure": {"origin_choice": 2, "cell": {"a": 3.927, "b": 5.888, "c": 5.15}, "sites": [["Th", "2a", 0.25, 0.25, 0.1698], ["H", "4e", 0.25, 0.5529, 0.892], ["Se", "2b", 0.25, 0.75, 0.3793]], "relaxed_in": "r²SCAN", "starting_structure": "a calculated one from the Alexandria database"}, "ground_state": {"method": "r²SCAN", "program": "dft", "energy_above_hull_meV_per_atom": 0, "magnetic_order": "none"}, "notes_on_the_results": {"notes": ["Every transition is moved up by 0.36 eV, which makes the least direct gap 2.29 eV, as in HSE06. The band gap in HSE06 is 2.06 eV, and without phonons nothing is absorbed between the two.", "The transition across r²SCAN's least direct gap, at the zone-boundary point k = (0, 0, 0.5), is forbidden or nearly so: its Kane energy 2|p|²/m is under 0.01 eV. The first transition at that point whose mean Kane energy is 1 eV or more lies 0.68 eV higher.", "Direct absorption that is under 1 per μm, but can still matter in a thick piece, begins at the least direct gap of 2.29 eV.", "Some polarisation reaches 1 per μm at 2.92 eV, and at 3.09 eV all of them do, a spread of 0.16 eV. By axis, it is first reached at 3.09 eV along a, 2.92 eV along b and 2.94 eV along c.", "Up to 9 eV, the mean ε₂, smoothed by 0.1 eV, has a peak of 18 at 4.5 eV.", "The mean index rises by 0.2435 from 656 to 486 nm, for an Abbe number of 9.0, which doesn't count, since the crystal absorbs at or near those wavelengths.", "Sunlight (AM1.5G) offers 13.3 mA/cm² above the band gap of 2.06 eV, of which a film 500 nm thick on a mirror, with no reflection at its front, absorbs 3.2 by direct transitions. With only the radiative loss of a perfect absorber with that gap, a film's efficiency would be 5.1%.", "Spin–orbit coupling, which is left out, narrows the least direct gap by 0.15 eV, and may move the onsets by as much."]}, "run_times": {"this_property": ["HSE06 single point with band energies (8 atoms, 72 k-points, bands at 3 k-points): 13 s on 16 vCPUs (Intel Xeon).", "r²SCAN single point with independent-particle optics (8 atoms, 144 k-points, 72-point k-mesh for the optics, 80 bands, k·p interpolation between the k-points): 59 s on 4 vCPUs (Intel Xeon).", "r²SCAN single point with independent-particle optics (8 atoms, 144 k-points, 1 k-point for the optics, 37 empty bands): 17 s on 4 vCPUs (Intel Xeon).", "Together these used 8.5 vCPU-minutes."]}}